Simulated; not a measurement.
{"material": "amorphous Ti₀.₇B₀.₃O₁.₅₉N₀.₁₈ on GaN", "family": "amorphous insulators on GaN and silicon carbide", "design": {"channel": "GaN", "host": "Ti", "guest": "B", "share": 0.3, "nitrogen": 0.1}, "what": "one periodic stack of amorphous Ti₀.₇B₀.₃O₁.₅₉N₀.₁₈ and GaN(0001), with two interfaces", "formula": "Ga120Ti30B13H18N129O75", "method": "Quenched from the melt with the learned potential PET-MAD, and partly relaxed in r²SCAN with the channel's inner planes held. The barriers use this stack's line-up, HSE06 edges for the channel, and dielectric-dependent PBE0 edges for the vibrating glass. The channel is two mirrored halves, whose backs are capped with hydrogen and face each other across a gap.", "check_against_measurements": {"summary": "Barriers for holes were compared with 18 photoemission values from three groups, mostly of simple oxides on GaN. A change of insulator within one group's values was 0.63 eV off, against 1.03 eV for predicting no change, but among the metal oxides alone it was hardly better than predicting no change. Barriers for electrons failed the same check (1.6 eV off, no better than no change), and oxynitrides, the interface's own dipole and the other properties are unchecked.", "properties": {"barrier for holes": {"bar": "missed, with an error in a change of 0.63 eV, where 0.5 was allowed and predicting no change gives 1.03", "least_change_taken_as_resolved": "0.65 eV"}}, "failed": {"barrier for electrons": "an error in a change of 1.63 eV, against a bar of 0.50 and 1.60 for predicting no change"}}, "known_limit": "Against 12 measured cases on GaN and SiC, ten of this method's conduction edges were within about 0.8 eV, as often high as low. MgO's was about 3 eV too low, and that of an oxide of Al and Ti 1.5 eV too high. So a change in the barrier for electrons between insulators was no better than predicting none.", "caveats": ["By our own rule, a cell is partly crystallised if its cations' strongest Bragg peak is over half a perfect crystal's. Glassy ones have 0.15 to 0.4 of it, and some lie between.", "The hybrid's gaps of these glasses can miss those of real films by about 2 eV either way. Silica's is 9.9 eV against a measured 8.9 (Afanas'ev and Stesmans, 2000), and MgO's barriers on GaN are 2.3 eV for holes and 0.1 for electrons, against a measured 1.2 and 2.8 (Supardan and colleagues, 2019)."], "against_photoemission": "This very pair wasn't compared. In the check's TiO₂ on GaN, the insulator's conduction edge over the channel's valence edge is 0.53 eV above one group's measured value, and the barrier for holes is 0.34 eV above one group's measured value. Nitrogen moves the valence edge, and this design may miss by another amount.", "quench_ps": 13.8, "partly_crystallised": false, "strongest_bragg_peak_of_the_cations": 0.191, "barriers_ev": {"electrons": 1.315, "holes": 0.173}, "r2scan_gap_at_one_k_point_ev": 1.703, "largest_force_left_ev_angstrom": 0.107, "structure_from_learned_potential": {"lattice_angstrom": [[9.567, 5.524, 0.0], [-9.567, 5.524, 0.0], [0.0, 0.0, 47.892]], "sites_fractional": [["Ga", 0.9936, 0.4995, 0.5871], ["Ga", 0.1791, 0.8339, 0.5856], ["Ga", 0.0016, 0.0001, 0.5867], ["Ga", 0.1615, 0.328, 0.585], ["Ga", 0.3198, 0.6584, 0.586], ["Ga", 0.3329, 0.1689, 0.5836], ["Ga", 0.4969, 0.497, 0.5849], ["Ga", 0.6604, 0.8312, 0.5875], ["Ga", 0.5017, 0.0045, 0.5823], ["Ga", 0.664, 0.3322, 0.5836], ["Ga", 0.8337, 0.6642, 0.5892], ["Ga", 0.8295, 0.1654, 0.5852], ["N", 0.1602, 0.6618, 0.5714], ["N", 0.3336, 0.0027, 0.5707], ["N", 0.1633, 0.1638, 0.5717], ["N", 0.3287, 0.4973, 0.5723], ["N", 0.4921, 0.8279, 0.5733], ["N", 0.4985, 0.3347, 0.5707], ["N", 0.6678, 0.6669, 0.5746], ["N", 0.8314, 0.9957, 0.5737], ["N", 0.6677, 0.1674, 0.5704], ["N", 0.8303, 0.5009, 0.5727], ["N", 0.0046, 0.8325, 0.5758], ["N", 0.9973, 0.3337, 0.5731], ["Ga", 0.1659, 0.6657, 0.5313], ["Ga", 0.3329, 0.0001, 0.5306], ["Ga", 0.166, 0.1662, 0.5312], ["Ga", 0.3326, 0.4998, 0.5315], ["Ga", 0.4988, 0.8316, 0.5319], ["Ga", 0.4999, 0.3337, 0.5308], ["Ga", 0.6675, 0.6669, 0.5326], ["Ga", 0.8329, 0.9992, 0.5323], ["Ga", 0.6673, 0.1671, 0.5305], ["Ga", 0.8337, 0.5009, 0.5319], ["Ga", 0.0006, 0.8329, 0.5329], ["Ga", 0.9996, 0.334, 0.532], ["N", 0.0, 0.5, 0.5183], ["N", 0.1667, 0.8333, 0.5183], ["N", 0.0, 0.0, 0.5183], ["N", 0.1667, 0.3333, 0.5183], ["N", 0.3333, 0.6667, 0.5183], ["N", 0.3333, 0.1667, 0.5183], ["N", 0.5, 0.5, 0.5183], ["N", 0.6667, 0.8333, 0.5183], ["N", 0.5, 0.0, 0.5183], ["N", 0.6667, 0.3333, 0.5183], ["N", 0.8333, 0.6667, 0.5183], ["N", 0.8333, 0.1667, 0.5183], ["Ga", 0.0, 0.5, 0.4774], ["Ga", 0.1667, 0.8333, 0.4774], ["Ga", 0.0, 0.0, 0.4774], ["Ga", 0.1667, 0.3333, 0.4774], ["Ga", 0.3333, 0.6667, 0.4774], ["Ga", 0.3333, 0.1667, 0.4774], ["Ga", 0.5, 0.5, 0.4774], ["Ga", 0.6667, 0.8333, 0.4774], ["Ga", 0.5, 0.0, 0.4774], ["Ga", 0.6667, 0.3333, 0.4774], ["Ga", 0.8333, 0.6667, 0.4774], ["Ga", 0.8333, 0.1667, 0.4774], ["N", 0.1667, 0.6667, 0.464], ["N", 0.3333, 1.0, 0.464], ["N", 0.1667, 0.1667, 0.464], ["N", 0.3333, 0.5, 0.464], ["N", 0.5, 0.8333, 0.464], ["N", 0.5, 0.3333, 0.464], ["N", 0.6667, 0.6667, 0.464], ["N", 0.8333, 1.0, 0.464], ["N", 0.6667, 0.1667, 0.464], ["N", 0.8333, 0.5, 0.464], ["N", 0.0, 0.8333, 0.464], ["N", 1.0, 0.3333, 0.464], ["Ga", 0.1667, 0.6667, 0.4232], ["Ga", 0.3333, 1.0, 0.4232], ["Ga", 0.1667, 0.1667, 0.4232], ["Ga", 0.3333, 0.5, 0.4232], ["Ga", 0.5, 0.8333, 0.4232], ["Ga", 0.5, 0.3333, 0.4232], ["Ga", 0.6667, 0.6667, 0.4232], ["Ga", 0.8333, 1.0, 0.4232], ["Ga", 0.6667, 0.1667, 0.4232], ["Ga", 0.8333, 0.5, 0.4232], ["Ga", 0.0, 0.8333, 0.4232], ["Ga", 1.0, 0.3333, 0.4232], ["N", 0.0, 0.5, 0.4098], ["N", 0.1667, 0.8333, 0.4098], ["N", 0.0, 0.0, 0.4098], ["N", 0.1667, 0.3333, 0.4098], ["N", 0.3333, 0.6667, 0.4098], ["N", 0.3333, 0.1667, 0.4098], ["N", 0.5, 0.5, 0.4098], ["N", 0.6667, 0.8333, 0.4098], ["N", 0.5, 0.0, 0.4098], ["N", 0.6667, 0.3333, 0.4098], ["N", 0.8333, 0.6667, 0.4098], ["N", 0.8333, 0.1667, 0.4098], ["Ga", 0.0, 0.5, 0.3689], ["Ga", 0.1667, 0.8333, 0.3689], ["Ga", 0.0, 0.0, 0.3689], ["Ga", 0.1667, 0.3333, 0.3689], ["Ga", 0.3333, 0.6667, 0.3689], ["Ga", 0.3333, 0.1667, 0.3689], ["Ga", 0.5, 0.5, 0.3689], ["Ga", 0.6667, 0.8333, 0.3689], ["Ga", 0.5, 0.0, 0.3689], ["Ga", 0.6667, 0.3333, 0.3689], ["Ga", 0.8333, 0.6667, 0.3689], ["Ga", 0.8333, 0.1667, 0.3689], ["N", 0.1667, 0.6667, 0.3556], ["N", 0.3333, 1.0, 0.3556], ["N", 0.1667, 0.1667, 0.3556], ["N", 0.3333, 0.5, 0.3556], ["N", 0.5, 0.8333, 0.3556], ["N", 0.5, 0.3333, 0.3556], ["N", 0.6667, 0.6667, 0.3556], ["N", 0.8333, 1.0, 0.3556], ["N", 0.6667, 0.1667, 0.3556], ["N", 0.8333, 0.5, 0.3556], ["N", 0.0, 0.8333, 0.3556], ["N", 1.0, 0.3333, 0.3556], ["H", 0.3333, 1.0, 0.3343], ["H", 0.1667, 0.1667, 0.3343], ["H", 0.3333, 0.5, 0.3343], ["H", 0.5, 0.8333, 0.3343], ["H", 0.6667, 0.6667, 0.3343], ["H", 0.6667, 0.1667, 0.3343], ["H", 0.8333, 0.5, 0.3343], ["H", 0.0, 0.8333, 0.3343], ["H", 1.0, 0.3333, 0.3343], ["Ga", 0.9993, 0.4949, 0.0], ["Ga", 0.1669, 0.8349, 0.0005], ["Ga", 0.9967, 0.0007, 0.9991], ["Ga", 0.1669, 0.3342, 0.0007], ["Ga", 0.3386, 0.6666, 0.9995], ["Ga", 0.3352, 0.1687, 0.9988], ["Ga", 0.4996, 0.4979, 0.0006], ["Ga", 0.6673, 0.836, 0.9999], ["Ga", 0.4989, 0.0007, 0.002], ["Ga", 0.6667, 0.3354, 0.0017], ["Ga", 0.8406, 0.6683, 0.9999], ["Ga", 0.8358, 0.1691, 0.0031], ["N", 0.1682, 0.666, 0.0115], ["N", 0.3314, 0.0004, 0.0134], ["N", 0.1663, 0.1655, 0.0122], ["N", 0.3343, 0.5009, 0.0143], ["N", 0.5003, 0.8334, 0.0139], ["N", 0.4993, 0.3317, 0.0145], ["N", 0.671, 0.6684, 0.0115], ["N", 0.832, 0.9996, 0.0145], ["N", 0.6664, 0.1678, 0.0136], ["N", 0.836, 0.5012, 0.0139], ["N", 0.0013, 0.8367, 0.0132], ["N", 0.002, 0.3341, 0.0152], ["Ga", 0.1672, 0.6664, 0.0536], ["Ga", 0.3327, 0.0005, 0.0543], ["Ga", 0.1668, 0.1664, 0.0536], ["Ga", 0.3334, 0.5002, 0.0545], ["Ga", 0.5, 0.8328, 0.0545], ["Ga", 0.4994, 0.3328, 0.0546], ["Ga", 0.6674, 0.6669, 0.0536], ["Ga", 0.8334, 0.9995, 0.0547], ["Ga", 0.6666, 0.167, 0.0547], ["Ga", 0.834, 0.5004, 0.0545], ["Ga", 0.0001, 0.8341, 0.0541], ["Ga", 0.0009, 0.334, 0.0551], ["N", 0.0, 0.5, 0.0676], ["N", 0.1667, 0.8333, 0.0676], ["N", 0.0, 0.0, 0.0676], ["N", 0.1667, 0.3333, 0.0676], ["N", 0.3333, 0.6667, 0.0676], ["N", 0.3333, 0.1667, 0.0676], ["N", 0.5, 0.5, 0.0676], ["N", 0.6667, 0.8333, 0.0676], ["N", 0.5, 0.0, 0.0676], ["N", 0.6667, 0.3333, 0.0676], ["N", 0.8333, 0.6667, 0.0676], ["N", 0.8333, 0.1667, 0.0676], ["Ga", 0.0, 0.5, 0.1085], ["Ga", 0.1667, 0.8333, 0.1085], ["Ga", 0.0, 0.0, 0.1085], ["Ga", 0.1667, 0.3333, 0.1085], ["Ga", 0.3333, 0.6667, 0.1085], ["Ga", 0.3333, 0.1667, 0.1085], ["Ga", 0.5, 0.5, 0.1085], ["Ga", 0.6667, 0.8333, 0.1085], ["Ga", 0.5, 0.0, 0.1085], ["Ga", 0.6667, 0.3333, 0.1085], ["Ga", 0.8333, 0.6667, 0.1085], ["Ga", 0.8333, 0.1667, 0.1085], ["N", 0.1667, 0.6667, 0.1218], ["N", 0.3333, 1.0, 0.1218], ["N", 0.1667, 0.1667, 0.1218], ["N", 0.3333, 0.5, 0.1218], ["N", 0.5, 0.8333, 0.1218], ["N", 0.5, 0.3333, 0.1218], ["N", 0.6667, 0.6667, 0.1218], ["N", 0.8333, 1.0, 0.1218], ["N", 0.6667, 0.1667, 0.1218], ["N", 0.8333, 0.5, 0.1218], ["N", 0.0, 0.8333, 0.1218], ["N", 1.0, 0.3333, 0.1218], ["Ga", 0.1667, 0.6667, 0.1627], ["Ga", 0.3333, 1.0, 0.1627], ["Ga", 0.1667, 0.1667, 0.1627], ["Ga", 0.3333, 0.5, 0.1627], ["Ga", 0.5, 0.8333, 0.1627], ["Ga", 0.5, 0.3333, 0.1627], ["Ga", 0.6667, 0.6667, 0.1627], ["Ga", 0.8333, 1.0, 0.1627], ["Ga", 0.6667, 0.1667, 0.1627], ["Ga", 0.8333, 0.5, 0.1627], ["Ga", 0.0, 0.8333, 0.1627], ["Ga", 1.0, 0.3333, 0.1627], ["N", 0.0, 0.5, 0.1761], ["N", 0.1667, 0.8333, 0.1761], ["N", 0.0, 0.0, 0.1761], ["N", 0.1667, 0.3333, 0.1761], ["N", 0.3333, 0.6667, 0.1761], ["N", 0.3333, 0.1667, 0.1761], ["N", 0.5, 0.5, 0.1761], ["N", 0.6667, 0.8333, 0.1761], ["N", 0.5, 0.0, 0.1761], ["N", 0.6667, 0.3333, 0.1761], ["N", 0.8333, 0.6667, 0.1761], ["N", 0.8333, 0.1667, 0.1761], ["Ga", 0.0, 0.5, 0.2169], ["Ga", 0.1667, 0.8333, 0.2169], ["Ga", 0.0, 0.0, 0.2169], ["Ga", 0.1667, 0.3333, 0.2169], ["Ga", 0.3333, 0.6667, 0.2169], ["Ga", 0.3333, 0.1667, 0.2169], ["Ga", 0.5, 0.5, 0.2169], ["Ga", 0.6667, 0.8333, 0.2169], ["Ga", 0.5, 0.0, 0.2169], ["Ga", 0.6667, 0.3333, 0.2169], ["Ga", 0.8333, 0.6667, 0.2169], ["Ga", 0.8333, 0.1667, 0.2169], ["N", 0.1667, 0.6667, 0.2303], ["N", 0.3333, 1.0, 0.2303], ["N", 0.1667, 0.1667, 0.2303], ["N", 0.3333, 0.5, 0.2303], ["N", 0.5, 0.8333, 0.2303], ["N", 0.5, 0.3333, 0.2303], ["N", 0.6667, 0.6667, 0.2303], ["N", 0.8333, 1.0, 0.2303], ["N", 0.6667, 0.1667, 0.2303], ["N", 0.8333, 0.5, 0.2303], ["N", 0.0, 0.8333, 0.2303], ["N", 1.0, 0.3333, 0.2303], ["H", 0.3333, 1.0, 0.2516], ["H", 0.1667, 0.1667, 0.2516], ["H", 0.3333, 0.5, 0.2516], ["H", 0.5, 0.8333, 0.2516], ["H", 0.6667, 0.6667, 0.2516], ["H", 0.6667, 0.1667, 0.2516], ["H", 0.8333, 0.5, 0.2516], ["H", 0.0, 0.8333, 0.2516], ["H", 1.0, 0.3333, 0.2516], ["O", 0.2537, 0.8291, 0.711], ["N", 0.0037, 0.5347, 0.6257], ["O", 0.9898, 0.3229, 0.8237], ["O", 0.0142, 0.0297, 0.6268], ["B", 0.3979, 0.8963, 0.6318], ["O", 0.0091, 0.8188, 0.7746], ["N", 0.7566, 0.7477, 0.8018], ["O", 0.3369, 0.2232, 0.7182], ["B", 0.6775, 0.3495, 0.6876], ["O", 0.7043, 0.0678, 0.7477], ["O", 0.4432, 0.9749, 0.8362], ["O", 0.8925, 0.7152, 0.686], ["O", 0.9486, 0.988, 0.9617], ["O", 0.3411, 0.1626, 0.6218], ["Ti", 0.0105, 0.3406, 0.9389], ["Ti", 0.3009, 0.4236, 0.8847], ["Ti", 0.2301, 0.3013, 0.7119], ["Ti", 0.3247, 0.4679, 0.6436], ["Ti", 0.0425, 0.7094, 0.7982], ["B", 0.0278, 0.7276, 0.9491], ["Ti", 0.4623, 0.5873, 0.7006], ["O", 0.6394, 0.2698, 0.7122], ["Ti", 0.2437, 0.8232, 0.6738], ["O", 0.5922, 0.7711, 0.7049], ["Ti", 0.9212, 0.6001, 0.6538], ["O", 0.8952, 0.6557, 0.8228], ["O", 0.9704, 0.4593, 0.9618], ["N", 0.7572, 0.2852, 0.8246], ["Ti", 0.2677, 0.8881, 0.8531], ["O", 0.1483, 0.834, 0.9608], ["Ti", 0.7532, 0.726, 0.7063], ["O", 0.8006, 0.4432, 0.6764], ["O", 0.2155, 0.7916, 0.8167], ["B", 0.1355, 0.579, 0.638], ["N", 0.6043, 0.1746, 0.8745], ["Ti", 0.8729, 0.3594, 0.7899], ["O", 0.6736, 0.4762, 0.9193], ["O", 0.8321, 0.0374, 0.8274], ["O", 0.4568, 0.5468, 0.866], ["Ti", 0.7538, 0.1823, 0.8955], ["O", 0.1615, 0.0064, 0.9191], ["O", 0.5495, 0.3007, 0.6725], ["B", 0.0416, 0.1631, 0.6361], ["O", 0.1505, 0.6266, 0.6654], ["O", 0.477, 0.9832, 0.9633], ["B", 0.5806, 0.6351, 0.8521], ["O", 0.8934, 0.9146, 0.7256], ["O", 0.373, 0.385, 0.9149], ["N", 0.1983, 0.4924, 0.9109], ["O", 0.2448, 0.569, 0.6239], ["O", 0.277, 0.3617, 0.6759], ["O", 0.357, 0.0005, 0.886], ["Ti", 0.2982, 0.013, 0.9325], ["Ti", 0.3997, 0.8899, 0.7949], ["O", 0.3818, 0.6722, 0.9605], ["Ti", 0.8087, 0.4736, 0.938], ["O", 0.0017, 0.5431, 0.7847], ["O", 0.663, 0.8728, 0.9616], ["O", 0.3199, 0.4735, 0.7264], ["B", 0.9972, 0.0301, 0.7128], ["Ti", 0.3245, 0.4883, 0.9446], ["O", 0.7478, 0.6751, 0.7432], ["O", 0.8572, 0.1796, 0.9645], ["O", 0.4158, 0.8487, 0.6572], ["N", 0.1597, 0.3601, 0.9617], ["B", 0.7745, 0.6638, 0.8228], ["Ti", 0.5093, 0.8745, 0.942], ["O", 0.6719, 0.5916, 0.8432], ["O", 0.0899, 0.8177, 0.655], ["Ti", 0.962, 0.8813, 0.6617], ["O", 0.4748, 0.1789, 0.9165], ["Ti", 0.6888, 0.8644, 0.8146], ["O", 0.8698, 0.2417, 0.8664], ["B", 0.8186, 0.1194, 0.6479], ["B", 0.4806, 0.1214, 0.8913], ["O", 0.4498, 0.4653, 0.6223], ["Ti", 0.6078, 0.1578, 0.7533], ["Ti", 0.1877, 0.6631, 0.907], ["O", 0.5336, 0.8395, 0.7965], ["O", 0.5011, 0.0232, 0.6218], ["Ti", 0.8506, 0.8196, 0.7658], ["O", 0.7072, 0.0371, 0.665], ["O", 0.9555, 0.162, 0.6569], ["O", 0.6238, 0.8246, 0.6252], ["O", 0.636, 0.3081, 0.6209], ["O", 0.0281, 0.6609, 0.9246], ["O", 0.6672, 0.3604, 0.9632], ["O", 0.2741, 0.8224, 0.6184], ["Ti", 0.6128, 0.8446, 0.6616], ["O", 0.3398, 0.8147, 0.9212], ["O", 0.1888, 0.7165, 0.8723], ["Ti", 0.563, 0.1719, 0.8334], ["O", 0.3625, 0.0407, 0.6719], ["O", 0.3576, 0.1684, 0.9605], ["O", 0.7801, 0.8401, 0.6685], ["O", 0.141, 0.1676, 0.8082], ["O", 0.4334, 0.2292, 0.8317], ["O", 0.6116, 0.7688, 0.8473], ["Ti", 0.5028, 0.3515, 0.9395], ["Ti", 0.2451, 0.164, 0.837], ["N", 0.4717, 0.4671, 0.9623], ["N", 0.3127, 0.8421, 0.7618], ["O", 0.1739, 0.9815, 0.846], ["O", 0.4348, 0.0398, 0.7301], ["O", 0.801, 0.1568, 0.6223], ["O", 0.8397, 0.3473, 0.9171], ["O", 0.5977, 0.5473, 0.6989], ["O", 0.2199, 0.2672, 0.8642], ["O", 0.9361, 0.1727, 0.9169], ["O", 0.1445, 0.2865, 0.6244], ["B", 0.8182, 0.0937, 0.7633], ["O", 0.0534, 0.1624, 0.7231], ["Ti", 0.9718, 0.1608, 0.8053], ["Ti", 0.4887, 0.1831, 0.6394], ["Ti", 0.8359, 0.0326, 0.9434], ["O", 0.4407, 0.6292, 0.664], ["O", 0.8435, 0.6641, 0.6286], ["O", 0.5216, 0.0915, 0.7877], ["Ti", 0.439, 0.1616, 0.7012], ["B", 0.8678, 0.2813, 0.8395], ["O", 0.6596, 0.0023, 0.918], ["B", 0.3279, 0.896, 0.7353], ["N", 0.9174, 0.2294, 0.7736], ["O", 0.7281, 0.3274, 0.7665], ["O", 0.0533, 0.0116, 0.688], ["O", 0.8353, 0.9872, 0.7749], ["O", 0.8957, 0.6632, 0.9615]]}, "structure_after_r2scan": {"lattice_angstrom": [[9.567, 5.524, 0.0], [-9.567, 5.524, 0.0], [0.0, 0.0, 47.892]], "sites_fractional": [["Ga", 0.9939, 0.499, 0.5879], ["Ga", 0.1791, 0.8325, 0.5859], ["Ga", 0.0012, 0.9994, 0.5865], ["Ga", 0.1615, 0.3277, 0.5854], ["Ga", 0.3191, 0.6576, 0.5864], ["Ga", 0.3321, 0.1679, 0.5839], ["Ga", 0.4965, 0.4962, 0.5849], ["Ga", 0.6597, 0.8305, 0.5874], ["Ga", 0.5009, 0.003, 0.5829], ["Ga", 0.6627, 0.3304, 0.5841], ["Ga", 0.8326, 0.663, 0.5887], ["Ga", 0.8291, 0.1641, 0.5856], ["N", 0.1597, 0.6607, 0.5714], ["N", 0.3334, 0.002, 0.5709], ["N", 0.1632, 0.1638, 0.5717], ["N", 0.3283, 0.4964, 0.5723], ["N", 0.4914, 0.8273, 0.5731], ["N", 0.4978, 0.3334, 0.5708], ["N", 0.667, 0.6661, 0.5742], ["N", 0.831, 0.995, 0.5735], ["N", 0.667, 0.1661, 0.5707], ["N", 0.8298, 0.4991, 0.5729], ["N", 0.0044, 0.8317, 0.5757], ["N", 0.9971, 0.3328, 0.5734], ["Ga", 0.1658, 0.6655, 0.5315], ["Ga", 0.3329, 0.0001, 0.5309], ["Ga", 0.1662, 0.1664, 0.5313], ["Ga", 0.3324, 0.4997, 0.5317], ["Ga", 0.4985, 0.8316, 0.532], ["Ga", 0.4999, 0.3335, 0.5309], ["Ga", 0.6674, 0.6668, 0.5326], ["Ga", 0.8329, 0.9992, 0.5323], ["Ga", 0.6671, 0.167, 0.5308], ["Ga", 0.8337, 0.5005, 0.5322], ["Ga", 0.0008, 0.8329, 0.5329], ["Ga", 0.9997, 0.3341, 0.5323], ["N", 0.0, 0.5, 0.5183], ["N", 0.1667, 0.8333, 0.5183], ["N", 0.0, 0.0, 0.5183], ["N", 0.1667, 0.3333, 0.5183], ["N", 0.3333, 0.6667, 0.5183], ["N", 0.3333, 0.1667, 0.5183], ["N", 0.5, 0.5, 0.5183], ["N", 0.6667, 0.8333, 0.5183], ["N", 0.5, 0.0, 0.5183], ["N", 0.6667, 0.3333, 0.5183], ["N", 0.8333, 0.6667, 0.5183], ["N", 0.8333, 0.1667, 0.5183], ["Ga", 0.0, 0.5, 0.4774], ["Ga", 0.1667, 0.8333, 0.4774], ["Ga", 0.0, 0.0, 0.4774], ["Ga", 0.1667, 0.3333, 0.4774], ["Ga", 0.3333, 0.6667, 0.4774], ["Ga", 0.3333, 0.1667, 0.4774], ["Ga", 0.5, 0.5, 0.4774], ["Ga", 0.6667, 0.8333, 0.4774], ["Ga", 0.5, 0.0, 0.4774], ["Ga", 0.6667, 0.3333, 0.4774], ["Ga", 0.8333, 0.6667, 0.4774], ["Ga", 0.8333, 0.1667, 0.4774], ["N", 0.1667, 0.6667, 0.464], ["N", 0.3333, 1.0, 0.464], ["N", 0.1667, 0.1667, 0.464], ["N", 0.3333, 0.5, 0.464], ["N", 0.5, 0.8333, 0.464], ["N", 0.5, 0.3333, 0.464], ["N", 0.6667, 0.6667, 0.464], ["N", 0.8333, 1.0, 0.464], ["N", 0.6667, 0.1667, 0.464], ["N", 0.8333, 0.5, 0.464], ["N", 0.0, 0.8333, 0.464], ["N", 1.0, 0.3333, 0.464], ["Ga", 0.1667, 0.6667, 0.4232], ["Ga", 0.3333, 1.0, 0.4232], ["Ga", 0.1667, 0.1667, 0.4232], ["Ga", 0.3333, 0.5, 0.4232], ["Ga", 0.5, 0.8333, 0.4232], ["Ga", 0.5, 0.3333, 0.4232], ["Ga", 0.6667, 0.6667, 0.4232], ["Ga", 0.8333, 1.0, 0.4232], ["Ga", 0.6667, 0.1667, 0.4232], ["Ga", 0.8333, 0.5, 0.4232], ["Ga", 0.0, 0.8333, 0.4232], ["Ga", 1.0, 0.3333, 0.4232], ["N", 0.0, 0.5, 0.4098], ["N", 0.1667, 0.8333, 0.4098], ["N", 0.0, 0.0, 0.4098], ["N", 0.1667, 0.3333, 0.4098], ["N", 0.3333, 0.6667, 0.4098], ["N", 0.3333, 0.1667, 0.4098], ["N", 0.5, 0.5, 0.4098], ["N", 0.6667, 0.8333, 0.4098], ["N", 0.5, 0.0, 0.4098], ["N", 0.6667, 0.3333, 0.4098], ["N", 0.8333, 0.6667, 0.4098], ["N", 0.8333, 0.1667, 0.4098], ["Ga", 0.0, 0.5, 0.3689], ["Ga", 0.1667, 0.8333, 0.3689], ["Ga", 0.0, 0.0, 0.3689], ["Ga", 0.1667, 0.3333, 0.3689], ["Ga", 0.3333, 0.6667, 0.3689], ["Ga", 0.3333, 0.1667, 0.3689], ["Ga", 0.5, 0.5, 0.3689], ["Ga", 0.6667, 0.8333, 0.3689], ["Ga", 0.5, 0.0, 0.3689], ["Ga", 0.6667, 0.3333, 0.3689], ["Ga", 0.8333, 0.6667, 0.3689], ["Ga", 0.8333, 0.1667, 0.3689], ["N", 0.1667, 0.6667, 0.3556], ["N", 0.3333, 1.0, 0.3556], ["N", 0.1667, 0.1667, 0.3556], ["N", 0.3333, 0.5, 0.3556], ["N", 0.5, 0.8333, 0.3556], ["N", 0.5, 0.3333, 0.3556], ["N", 0.6667, 0.6667, 0.3556], ["N", 0.8333, 1.0, 0.3556], ["N", 0.6667, 0.1667, 0.3556], ["N", 0.8333, 0.5, 0.3556], ["N", 0.0, 0.8333, 0.3556], ["N", 1.0, 0.3333, 0.3556], ["H", 0.3333, 1.0, 0.3343], ["H", 0.1667, 0.1667, 0.3343], ["H", 0.3333, 0.5, 0.3343], ["H", 0.5, 0.8333, 0.3343], ["H", 0.6667, 0.6667, 0.3343], ["H", 0.6667, 0.1667, 0.3343], ["H", 0.8333, 0.5, 0.3343], ["H", 0.0, 0.8333, 0.3343], ["H", 1.0, 0.3333, 0.3343], ["Ga", 0.9993, 0.4966, 0.0013], ["Ga", 0.1696, 0.8371, 0.0003], ["Ga", 0.9986, 0.0014, 0.9989], ["Ga", 0.17, 0.3391, 0.9983], ["Ga", 0.3408, 0.6694, 0.9986], ["Ga", 0.3385, 0.1711, 0.9979], ["Ga", 0.5014, 0.5003, 0.9997], ["Ga", 0.6687, 0.8367, 0.9997], ["Ga", 0.5019, 0.0032, 0.002], ["Ga", 0.6692, 0.3385, 0.001], ["Ga", 0.8441, 0.6703, 0.9993], ["Ga", 0.8363, 0.1687, 0.004], ["N", 0.1702, 0.6677, 0.0117], ["N", 0.3341, 0.0028, 0.0133], ["N", 0.1686, 0.1691, 0.0111], ["N", 0.3359, 0.5032, 0.0137], ["N", 0.5024, 0.8355, 0.0138], ["N", 0.5014, 0.3342, 0.0141], ["N", 0.6739, 0.6702, 0.0113], ["N", 0.8338, 0.9998, 0.0145], ["N", 0.6687, 0.1709, 0.0137], ["N", 0.8365, 0.5037, 0.0144], ["N", 0.0037, 0.8383, 0.0132], ["N", 0.0045, 0.3344, 0.015], ["Ga", 0.1679, 0.6668, 0.0535], ["Ga", 0.333, 0.0009, 0.0541], ["Ga", 0.1671, 0.1674, 0.0529], ["Ga", 0.3332, 0.5002, 0.0539], ["Ga", 0.5, 0.8329, 0.0543], ["Ga", 0.4995, 0.3331, 0.0542], ["Ga", 0.6678, 0.6669, 0.0533], ["Ga", 0.8335, 0.9991, 0.0547], ["Ga", 0.6666, 0.1676, 0.0547], ["Ga", 0.8335, 0.5007, 0.0546], ["Ga", 0.0001, 0.8341, 0.054], ["Ga", 0.0018, 0.334, 0.0549], ["N", 0.0, 0.5, 0.0676], ["N", 0.1667, 0.8333, 0.0676], ["N", 0.0, 0.0, 0.0676], ["N", 0.1667, 0.3333, 0.0676], ["N", 0.3333, 0.6667, 0.0676], ["N", 0.3333, 0.1667, 0.0676], ["N", 0.5, 0.5, 0.0676], ["N", 0.6667, 0.8333, 0.0676], ["N", 0.5, 0.0, 0.0676], ["N", 0.6667, 0.3333, 0.0676], ["N", 0.8333, 0.6667, 0.0676], ["N", 0.8333, 0.1667, 0.0676], ["Ga", 0.0, 0.5, 0.1085], ["Ga", 0.1667, 0.8333, 0.1085], ["Ga", 0.0, 0.0, 0.1085], ["Ga", 0.1667, 0.3333, 0.1085], ["Ga", 0.3333, 0.6667, 0.1085], ["Ga", 0.3333, 0.1667, 0.1085], ["Ga", 0.5, 0.5, 0.1085], ["Ga", 0.6667, 0.8333, 0.1085], ["Ga", 0.5, 0.0, 0.1085], ["Ga", 0.6667, 0.3333, 0.1085], ["Ga", 0.8333, 0.6667, 0.1085], ["Ga", 0.8333, 0.1667, 0.1085], ["N", 0.1667, 0.6667, 0.1218], ["N", 0.3333, 1.0, 0.1218], ["N", 0.1667, 0.1667, 0.1218], ["N", 0.3333, 0.5, 0.1218], ["N", 0.5, 0.8333, 0.1218], ["N", 0.5, 0.3333, 0.1218], ["N", 0.6667, 0.6667, 0.1218], ["N", 0.8333, 1.0, 0.1218], ["N", 0.6667, 0.1667, 0.1218], ["N", 0.8333, 0.5, 0.1218], ["N", 0.0, 0.8333, 0.1218], ["N", 1.0, 0.3333, 0.1218], ["Ga", 0.1667, 0.6667, 0.1627], ["Ga", 0.3333, 1.0, 0.1627], ["Ga", 0.1667, 0.1667, 0.1627], ["Ga", 0.3333, 0.5, 0.1627], ["Ga", 0.5, 0.8333, 0.1627], ["Ga", 0.5, 0.3333, 0.1627], ["Ga", 0.6667, 0.6667, 0.1627], ["Ga", 0.8333, 1.0, 0.1627], ["Ga", 0.6667, 0.1667, 0.1627], ["Ga", 0.8333, 0.5, 0.1627], ["Ga", 0.0, 0.8333, 0.1627], ["Ga", 1.0, 0.3333, 0.1627], ["N", 0.0, 0.5, 0.1761], ["N", 0.1667, 0.8333, 0.1761], ["N", 0.0, 0.0, 0.1761], ["N", 0.1667, 0.3333, 0.1761], ["N", 0.3333, 0.6667, 0.1761], ["N", 0.3333, 0.1667, 0.1761], ["N", 0.5, 0.5, 0.1761], ["N", 0.6667, 0.8333, 0.1761], ["N", 0.5, 0.0, 0.1761], ["N", 0.6667, 0.3333, 0.1761], ["N", 0.8333, 0.6667, 0.1761], ["N", 0.8333, 0.1667, 0.1761], ["Ga", 0.0, 0.5, 0.2169], ["Ga", 0.1667, 0.8333, 0.2169], ["Ga", 0.0, 0.0, 0.2169], ["Ga", 0.1667, 0.3333, 0.2169], ["Ga", 0.3333, 0.6667, 0.2169], ["Ga", 0.3333, 0.1667, 0.2169], ["Ga", 0.5, 0.5, 0.2169], ["Ga", 0.6667, 0.8333, 0.2169], ["Ga", 0.5, 0.0, 0.2169], ["Ga", 0.6667, 0.3333, 0.2169], ["Ga", 0.8333, 0.6667, 0.2169], ["Ga", 0.8333, 0.1667, 0.2169], ["N", 0.1667, 0.6667, 0.2303], ["N", 0.3333, 1.0, 0.2303], ["N", 0.1667, 0.1667, 0.2303], ["N", 0.3333, 0.5, 0.2303], ["N", 0.5, 0.8333, 0.2303], ["N", 0.5, 0.3333, 0.2303], ["N", 0.6667, 0.6667, 0.2303], ["N", 0.8333, 1.0, 0.2303], ["N", 0.6667, 0.1667, 0.2303], ["N", 0.8333, 0.5, 0.2303], ["N", 0.0, 0.8333, 0.2303], ["N", 1.0, 0.3333, 0.2303], ["H", 0.3333, 1.0, 0.2516], ["H", 0.1667, 0.1667, 0.2516], ["H", 0.3333, 0.5, 0.2516], ["H", 0.5, 0.8333, 0.2516], ["H", 0.6667, 0.6667, 0.2516], ["H", 0.6667, 0.1667, 0.2516], ["H", 0.8333, 0.5, 0.2516], ["H", 0.0, 0.8333, 0.2516], ["H", 1.0, 0.3333, 0.2516], ["O", 0.2517, 0.8253, 0.7124], ["N", 0.0062, 0.5356, 0.6266], ["O", 0.0134, 0.3387, 0.8227], ["O", 0.0129, 0.0275, 0.6262], ["B", 0.397, 0.8931, 0.6324], ["O", 0.0376, 0.8423, 0.7662], ["N", 0.7976, 0.7808, 0.7984], ["O", 0.3298, 0.2032, 0.7191], ["B", 0.6724, 0.3467, 0.6878], ["O", 0.7414, 0.096, 0.7451], ["O", 0.4752, 0.0072, 0.8337], ["O", 0.8914, 0.7112, 0.6846], ["O", 0.9504, 0.9834, 0.9613], ["O", 0.3379, 0.1599, 0.622], ["Ti", 0.9864, 0.3207, 0.9434], ["Ti", 0.3652, 0.4646, 0.8823], ["Ti", 0.2359, 0.2958, 0.7121], ["Ti", 0.3276, 0.4666, 0.6437], ["Ti", 0.1069, 0.7481, 0.7883], ["B", 0.0404, 0.7284, 0.9492], ["Ti", 0.4609, 0.5772, 0.6996], ["O", 0.6392, 0.2715, 0.7129], ["Ti", 0.2419, 0.8172, 0.6751], ["O", 0.5906, 0.7638, 0.7039], ["Ti", 0.9129, 0.5951, 0.6536], ["O", 0.9606, 0.7067, 0.8151], ["O", 0.9563, 0.4483, 0.9644], ["N", 0.7829, 0.3031, 0.8231], ["Ti", 0.2927, 0.9163, 0.8508], ["O", 0.157, 0.8372, 0.9612], ["Ti", 0.7514, 0.7246, 0.7058], ["O", 0.7939, 0.438, 0.6761], ["O", 0.2525, 0.8196, 0.8158], ["B", 0.1381, 0.5775, 0.6386], ["N", 0.6299, 0.1994, 0.875], ["Ti", 0.9096, 0.387, 0.7887], ["O", 0.6861, 0.4827, 0.919], ["O", 0.861, 0.0554, 0.825], ["O", 0.5353, 0.5712, 0.8666], ["Ti", 0.7744, 0.1913, 0.8944], ["O", 0.1753, 0.0049, 0.9177], ["O", 0.543, 0.2897, 0.6733], ["B", 0.0413, 0.1602, 0.6361], ["O", 0.1594, 0.6238, 0.666], ["O", 0.4952, 0.9958, 0.9634], ["B", 0.6443, 0.6631, 0.8497], ["O", 0.8878, 0.9213, 0.7215], ["O", 0.3915, 0.3918, 0.9141], ["N", 0.281, 0.5543, 0.9051], ["O", 0.2444, 0.5645, 0.6237], ["O", 0.2921, 0.3665, 0.6767], ["O", 0.3843, 0.0211, 0.8842], ["Ti", 0.3158, 0.0197, 0.9311], ["Ti", 0.4316, 0.9225, 0.7938], ["O", 0.3832, 0.6802, 0.96], ["Ti", 0.8207, 0.4815, 0.9377], ["O", 0.0444, 0.5671, 0.7809], ["O", 0.6655, 0.8705, 0.9613], ["O", 0.3287, 0.4655, 0.7271], ["B", 0.9957, 0.035, 0.7095], ["Ti", 0.3354, 0.5008, 0.942], ["O", 0.7614, 0.6836, 0.7414], ["O", 0.8536, 0.1678, 0.9654], ["O", 0.4154, 0.8464, 0.6576], ["N", 0.164, 0.3729, 0.9589], ["B", 0.8387, 0.7068, 0.8182], ["Ti", 0.516, 0.8817, 0.9413], ["O", 0.7471, 0.6368, 0.8407], ["O", 0.0899, 0.8112, 0.6546], ["Ti", 0.9639, 0.8778, 0.6608], ["O", 0.4921, 0.1909, 0.9167], ["Ti", 0.719, 0.8875, 0.8109], ["O", 0.8879, 0.2517, 0.8652], ["B", 0.8182, 0.1163, 0.6482], ["B", 0.5031, 0.1406, 0.8911], ["O", 0.4513, 0.4628, 0.6221], ["Ti", 0.6405, 0.182, 0.7505], ["Ti", 0.2137, 0.6851, 0.905], ["O", 0.5613, 0.8689, 0.7926], ["O", 0.4983, 0.0212, 0.6222], ["Ti", 0.879, 0.8412, 0.7618], ["O", 0.7066, 0.0336, 0.6651], ["O", 0.9552, 0.159, 0.6568], ["O", 0.6207, 0.8236, 0.6246], ["O", 0.6325, 0.3048, 0.6213], ["O", 0.0434, 0.6569, 0.9258], ["O", 0.6739, 0.3685, 0.963], ["O", 0.2751, 0.8179, 0.6182], ["Ti", 0.6138, 0.8409, 0.6614], ["O", 0.3481, 0.8435, 0.9221], ["O", 0.21, 0.7474, 0.8716], ["Ti", 0.5936, 0.2034, 0.8343], ["O", 0.3564, 0.0319, 0.672], ["O", 0.3687, 0.1762, 0.9601], ["O", 0.781, 0.8368, 0.6666], ["O", 0.1772, 0.1974, 0.8053], ["O", 0.4709, 0.2677, 0.8297], ["O", 0.6457, 0.7835, 0.8424], ["Ti", 0.5127, 0.3594, 0.9394], ["Ti", 0.2833, 0.2027, 0.8345], ["N", 0.4798, 0.4792, 0.9613], ["N", 0.2962, 0.8512, 0.7641], ["O", 0.2105, 0.02, 0.8447], ["O", 0.4485, 0.0295, 0.7295], ["O", 0.801, 0.155, 0.6225], ["O", 0.8584, 0.3541, 0.9173], ["O", 0.5981, 0.5409, 0.698], ["O", 0.2645, 0.3156, 0.8601], ["O", 0.9348, 0.1679, 0.9177], ["O", 0.1448, 0.2843, 0.6247], ["B", 0.8566, 0.123, 0.7606], ["O", 0.0511, 0.1674, 0.7198], ["Ti", 0.0027, 0.1809, 0.8034], ["Ti", 0.485, 0.1795, 0.6397], ["Ti", 0.8346, 0.0202, 0.9424], ["O", 0.4443, 0.6282, 0.6629], ["O", 0.8388, 0.659, 0.6278], ["O", 0.5394, 0.1103, 0.783], ["Ti", 0.4353, 0.1458, 0.7022], ["B", 0.8905, 0.2949, 0.8381], ["O", 0.6646, 0.0023, 0.9173], ["B", 0.3286, 0.8971, 0.7366], ["N", 0.9523, 0.2568, 0.7721], ["O", 0.7646, 0.3468, 0.7647], ["O", 0.0583, 0.0135, 0.686], ["O", 0.877, 0.0179, 0.772], ["O", 0.9057, 0.6662, 0.9612]]}, "definitions": "The barrier for holes is the channel's valence edge less the insulator's, and that for electrons is the insulator's conduction edge less the channel's. By our own rule, the glass's valence edge passes over one filled level for every 20 anions, which in oxides usually puts it 0.2 to 0.7 eV under the highest, and with nitrogen can put it further. Its conduction edge passes over up to as many empty levels that are spread over fewer than ten atoms.", "run_times": ["r²SCAN and HSE06 on the channel's crystal (4 atoms): 11 s on 16 vCPUs (Intel Xeon).", "melt, quench and vibrations of the glass with PET-MAD, 6 runs (111 atoms): 938 to 2,331 s each on 4 vCPUs (AMD EPYC, Intel Xeon).", "r²SCAN relaxation of the glass in the DFT code, 6 runs (111 atoms): 244 to 857 s each on 16 vCPUs (AMD EPYC, Intel Xeon).", "levels of the glass in the DFT code, once with HSE06 and twice with dielectric-dependent PBE0, 6 runs (111 atoms): 307 to 549 s each on 16 vCPUs (AMD EPYC, Intel Xeon).", "melt and quench of the insulator on the channel with PET-MAD, 10 runs (295 atoms): 966 to 1,908 s each on 16 vCPUs (AMD EPYC, Intel Xeon).", "r²SCAN relaxation of the stack in the DFT code, 10 runs (385 atoms): 382 to 1,421 s each on 16 vCPUs (AMD EPYC, Intel Xeon)."]}